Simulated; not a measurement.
{"formula": "Sr2CuN2", "space_group": "I4/mmm", "property": "relaxed structure and formation energy", "method": {"name": "r²SCAN", "program": "dft", "known_error": "On compounds other than oxides and halides in our tests, it missed measured formation enthalpies by 0.06 eV per atom and volumes by 1.6% on average. Its competing phases and elements may have used any of our builds. Put on one zero, their energies agreed within 0.13 meV per atom in nine of ten, but about one magnetic run in fifty ended in another state."}, "notes": ["A learned potential took the relaxation's first steps, and DFT finished it. No distortion of lower symmetry was looked for, except any that an order of spins or orbitals brings, so the crystal may be unstable against one.", "The hull is built from a list of measured and predicted phases of these elements, in the same method. Most of those were relaxed by a learned potential and then loosely by DFT, which in a few left the potential's cell as it was.", "In our tests the cohesive energies of 22 transition metals missed by 0.4 eV per atom on average, and a compound carries its elements' errors in proportion.", "The states at the Fermi level are averaged over about 0.1 eV.", "The formation energy is relative to fcc Sr (ferromagnetic in r²SCAN, unlike the real metal; the moments lower that metal by about 8 meV per Sr atom), fcc Cu and N₂ molecules.", "Our list of phases has no other structure of this formula, so none was compared.", "The relaxed crystal is itself among the listed phases, one from the Materials Project.", "r²SCAN can give a metal moments that are too large, or that the real one lacks, and can choose the wrong order."], "caution": "Some of these results are doubtful; see the notes after them.", "structure": {"cell": {"a": 3.804, "c": 12.627}, "sites": [["Sr", "4e", 0, 0, 0.3478], ["Cu", "2a", 0, 0, 0], ["N", "4e", 0, 0, 0.1418]], "relaxed_in": "r²SCAN", "before_relaxation": {"source": "a calculated one from the Materials Project", "space_group": "I4/mmm", "cell": {"a": 3.831, "c": 12.734}, "sites": [["Sr", "4e", 0, 0, 0.3476], ["Cu", "2a", 0, 0, 0], ["N", "4e", 0, 0, 0.1425]]}}, "values": {"formation_energy_eV_per_atom": -0.57, "energy_above_hull_meV_per_atom": 42, "cohesive_energy_eV_per_atom": 3.98, "band_gap_eV": 0.0, "states_at_fermi_level_per_eV_per_atom": 0.43, "unenhanced_sommerfeld_coefficient_mJ_per_K2_per_mol_of_atoms": 1.01, "density_g_per_cm3": 4.85, "volume_Å3_per_atom": 18.27, "magnetic_order": "antiferromagnetic", "kind_of_order_is_decided_in_this_method": false, "net_moment_μB_per_formula_unit": 0.0, "dimensions_of_bonding": 3, "is_polar": false, "nearest_neighbours_Å": {"Cu–N": 1.79, "Sr–N": 2.6}, "neighbours": {"Sr": "5 N (1 at 2.60 and 4 at 2.69 Å) [SrN₅ square pyramid]", "Cu": "2 N at 1.79 Å (180° apart)", "N": "1 Cu at 1.79 Å and 5 Sr (1 at 2.60 and 4 at 2.69 Å)"}, "shortest_distances_of_other_pairs_Å": {"Sr–Cu": 3.31, "Sr–Sr": 3.65, "Cu–Cu": 3.8}, "lowest_mixture_of_other_formulas": [{"formula": "Sr6Cu3N5", "space_group": "P4_2mc", "share_of_atoms": 0.7, "formation_energy_eV_per_atom": -0.617, "structure_is_from": "the Materials Project"}, {"formula": "SrN2", "space_group": "I4/mmm", "share_of_atoms": 0.15, "formation_energy_eV_per_atom": -0.654, "structure_is_from": "the Materials Project"}, {"formula": "SrCuN", "space_group": "Pnma", "share_of_atoms": 0.15, "formation_energy_eV_per_atom": -0.55, "structure_is_from": "the Materials Project"}], "energy_above_that_mixture_meV_per_atom": 42}, "notes_on_the_results": {"notes": ["Through its 5 N, Sr shares edges with 8 Sr, and corners with 4 Sr (Sr–N–Sr 174°). That count leaves out Cu.", "The magnetic order is undecided, since the lowest states are too close to rank with confidence."]}, "run_times": {"relaxation_and_ground_state": ["The learned potential PET-MAD, first guess at the structure, which DFT may not use (5 atoms): 14 s on 4 vCPUs (AMD EPYC).", "r²SCAN single point, 19 runs: from 3 s (5 atoms, 400 k-points, light settings) to 65 s (10 atoms, 288 k-points, spin-polarised, light settings) on 4 vCPUs, summing to 3.6 min.", "r²SCAN single point, 2 runs (20 atoms, spin-polarised, light settings): 10 s (98 k-points) and 12 s (144 k-points) on 16 vCPUs (AMD EPYC).", "r²SCAN relaxation (5 atoms, 400 k-points, spin-polarised, 4 steps): 10 s on 4 vCPUs (AMD EPYC).", "r²SCAN single point with band energies (10 atoms, 486 k-points, bands at 126 k-points, spin-polarised): 28 s on 4 vCPUs (Intel Xeon 6975P-C).", "Together these used 24 vCPU-minutes."]}}